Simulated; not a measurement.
{"formula": "Fe2Pt3", "space_group": "Fdd2", "property": "surface energy and work function", "of": {"face": "(1 0 1)", "terminations": ["Pt, with FePt at 0.17 Å beneath it as cut", "FePt, with FePt at 0.24 Å and Pt at 0.41 Å beneath it as cut"]}, "method": {"name": "r²SCAN on a slab", "program": "dft", "known_error": "In our r²SCAN tests on four faces of Fe and Ni, work functions were 0.25 to 1.0 eV too low, and Fe's mean surface energy matched measurement; other magnets' are untested."}, "notes": ["The slab was started in the crystal's magnetic order, and no other was tried at the face.", "The surface stress is rough: in our test on one face of a metal, it went from 0.8 to 1.9 N/m with the mesh and the thickness.", "The moments are sizes, for each element's outermost atoms, however deep those lie. Each is within a sphere whose radius is about 0.4 of its atom's shortest bond, so a change in that bond at the face changes the value by that alone.", "The cut breaks 26.3 Fe–Pt (2.56 to 2.86 Å), 17.5 Pt–Pt (2.67 to 2.92 Å) and 5.8 Fe–Fe (2.74 Å) bonds per nm², for the two new faces together.", "The slab's two sides differ, so its energy and stress are their means, and any pair of numbers is in the order of the terminations.", "The slab is bare and stoichiometric. A learned potential (PET-OMat) chose its cut and starting positions, from which r²SCAN relaxed it, with its middle held. A reconstruction may have been missed, and no other thickness was tried.", "The values leave out spin–orbit coupling.", "The remaining notes are on the crystal's structure and ground state.", "r²SCAN puts the magnetic metals Cr, Fe and Co too low in energy beside many of their compounds, so one that has been made can seem unstable, most of all where that element is among its competing phases.", "r²SCAN can give a metal moments that are too large, or that the real one lacks, and can choose the wrong order."], "structure": {"cell": {"a": 9.347, "b": 13.047, "c": 4.744}, "sites": [["Fe", "16b", 0.0283, 0.2012, 0], ["Pt", "8a", 0, 0, 0.0366], ["Pt", "16b", 0.0456, 0.1046, 0.5271]], "relaxed_in": "r²SCAN", "starting_structure": "a calculated one from the Alexandria database", "slab": {"atoms": 50, "thickness_A": 10.6, "surface_cell": {"a": 5.24, "b": 13.05, "gamma": 90.0}}}, "values": {"mean_surface_energy_J_per_m2": 1.85, "work_function_eV": [5.03, 4.96], "mean_tensile_surface_stress_averaged_over_directions_N_per_m": 3.0, "outer_atoms_move_out_from_slab_middle_A": [{"Pt": -0.05}, {"Pt": -0.06, "Fe": -0.09}], "moment_within_spheres_of_topmost_atoms_μB": [{"Pt": 0.35, "Fe": 3.44}, {"Pt": 0.36, "Fe": 3.47}], "their_moment_within_spheres_in_the_crystal_μB": [{"Pt": 0.42, "Fe": 3.36}, {"Pt": 0.42, "Fe": 3.36}]}, "ground_state": {"method": "r²SCAN", "program": "dft", "energy_above_hull_meV_per_atom": 86, "magnetic_order": "ferromagnetic"}, "run_times": {"this_property": ["The learned potential PET-OMat, first guess at the structure, which DFT may not use (10 atoms): 11 s on 4 vCPUs (Intel Xeon).", "The learned potential PET-OMat, screening and relaxations of candidate slabs, 3 runs (at most 96 atoms): from 47 s (1 face) to 4.8 min (15 faces) on 16 vCPUs, summing to 6.4 min.", "r²SCAN relaxation in a fixed cell, 2 runs (spin-polarised, cell with vacuum): 10 s (20 atoms, 56 k-points, 10 steps) and 11 s (30 atoms, 48 k-points, 6 steps) on one H100 GPU.", "r²SCAN relaxation in a fixed cell (50 atoms, 21 k-points, spin-polarised, cell with vacuum, 7 steps): 5.0 min on 16 vCPUs (AMD EPYC).", "r²SCAN single point, 4 runs (spin-polarised): from 1.7 min (10 atoms, 1,344 k-points) to 8.0 min (20 atoms, 132 k-points, cell with vacuum) on 16 vCPUs (AMD EPYC), summing to 15 min.", "r²SCAN single point (10 atoms, 1,705 k-points, spin-polarised): 9 s on one H100 GPU.", "r²SCAN single point (50 atoms, 55 k-points, spin-polarised, cell with vacuum): 5.6 min on 16 vCPUs (Intel Xeon).", "Together these used 8.5 vCPU-hours and 31 s of an H100.", "These runs were for 3 cuts of its faces together."]}}